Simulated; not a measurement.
{"formula": "Ba2CuWO6", "space_group": "I4/mmm", "property": "lattice thermal conductivity", "of": {"temperature_K": 600}, "method": {"name": "the phonons' Boltzmann equation with three-phonon, four-phonon and isotope scattering but none by spins, and wave-like tunnelling between branches, on forces from r²SCAN", "program": "The DFT code, phono3py 4.13 and FourPhonon 1.3, with our own scripts for the force constants", "known_error": "In our test of r²SCAN near 300 K on 7 crystals with such strongly damped phonons, it was typically a factor of 1.4 from the measured value, and mostly too low. None of those was a metal or a magnet, or held hydrogen."}, "notes": ["The conductivity is a mean over directions, for the perfect lattice as it is at 0 K, whether or not that survives to this temperature.", "The force constants were fitted to the forces in 44 randomly displaced supercells, with Born charges found by perturbation theory with PBEsol+U, on the crystal as relaxed in that, with a U of 7 eV on Cu and 6.2 eV on W.", "The strongest bonds set the cubic forces' share, which says little of a loosely held atom.", "The carriers' medians are weighted by the heat that each mode carries, and that of the free path needn't be the product of the other two. These medians follow whichever modes still carry the heat, so more scattering can raise them.", "Branches are counted from the lowest at each wavevector.", "The phonons' mesh has 810 wavevectors, and a listed mode's share of the heat is that of all its equivalent wavevectors together. The modes nearest Γ also stand for the longer waves that the mesh misses, so their shares, and those of the lowest frequencies, depend on the mesh. The four-phonon rates are sampled at random, so the lifetime and share of a mode that is scattered mostly that way can be far off.", "Tunnelling between branches is in the conductivity, and is left out of the shares of the heat and of the medians.", "The grains' walls are taken to scatter every phonon. The values by axis within one grain have the bulk crystal's tunnelling.", "An element's sites are numbered in the order in which the structure lists them.", "The heat capacity and the diffusivity too are the vibrations' alone.", "Wavevectors q are in the reciprocal axes of the conventional cell.", "The values leave out spin–orbit coupling.", "The remaining notes are on the crystal's structure and ground state.", "A measured crystal that otherwise matches it is reported with a distortion to a lower symmetry, which the calculated one lacks.", "r²SCAN can choose the wrong magnetic order, or give one to a crystal that really has none."], "caution": "Some of these results are doubtful; see the notes after them.", "values": {"conductivity_W_per_m_K": 2.6, "conductivity_by_axis_W_per_m_K": {"a": 3.0, "b": 3.0, "c": 1.8}, "isotopically_pure_conductivity_W_per_m_K": 2.6, "conductivity_in_100_nm_grains_W_per_m_K": 2.3, "conductivity_by_axis_within_one_100_nm_grain_W_per_m_K": {"a": 2.6, "b": 2.6, "c": 1.6}, "frequency_below_which_heat_is_carried_in_100_nm_grains_cm-1": {"50%": 85, "90%": 351}, "percent_of_heat_by_the_lowest_three_branches_in_100_nm_grains": 51, "lattice_thermal_diffusivity_mm2_per_s": 0.91, "isochoric_heat_capacity_MJ_per_m3_K": 2.89, "heat_carriers": {"median_free_path_nm": 7.4, "median_speed_km_per_s": 2.6, "median_lifetime_ps": 2.9, "percent_of_heat_capacity_that_carries_half_the_heat": 1.6}, "frequency_below_which_heat_is_carried_cm-1": {"50%": 71, "90%": 336}, "percent_of_heat_by_frequency_cm-1": {"0 to 50": 28, "50 to 100": 34, "100 to 150": 13, "150 to 200": 8, "200 to 250": 2, "250 to 300": 2, "300 to 350": 4, "350 to 400": 4, "400 to 450": 2, "over 450": 3}, "percent_of_heat_by_branch": {"1": 16, "2": 18, "3": 24, "4": 4, "5": 1, "6": 4, "7 to 30": 34}, "modes_that_carry_the_most_heat": [{"branch": 3, "at": "q = (1/9, 0, 0)", "equivalent_wavevectors": 4, "frequency_cm-1": 40, "speed_km_per_s": 5.8, "lifetime_ps": 15, "percent_of_heat": 6.3}, {"branch": 3, "at": "q = (1/9, 0, 1/5)", "equivalent_wavevectors": 8, "frequency_cm-1": 52, "speed_km_per_s": 5.2, "lifetime_ps": 8.0, "percent_of_heat": 5.0}, {"branch": 3, "at": "q = (1/9, 1/9, 1/5)", "equivalent_wavevectors": 8, "frequency_cm-1": 62, "speed_km_per_s": 4.9, "lifetime_ps": 5.0, "percent_of_heat": 2.4}, {"branch": 3, "at": "q = (1/9, 1/9, 0)", "equivalent_wavevectors": 4, "frequency_cm-1": 52, "speed_km_per_s": 5.3, "lifetime_ps": 7.8, "percent_of_heat": 2.3}, {"branch": 2, "at": "q = (1/9, 0, 0)", "equivalent_wavevectors": 4, "frequency_cm-1": 20, "speed_km_per_s": 3.0, "lifetime_ps": 19, "percent_of_heat": 2.1}, {"branch": 2, "at": "q = (1/9, 1/9, 0)", "equivalent_wavevectors": 4, "frequency_cm-1": 33, "speed_km_per_s": 3.2, "lifetime_ps": 17, "percent_of_heat": 1.8}, {"branch": 3, "at": "q = (0, 0, 1/5)", "equivalent_wavevectors": 2, "frequency_cm-1": 30, "speed_km_per_s": 3.9, "lifetime_ps": 16, "percent_of_heat": 1.7}, {"branch": 1, "at": "q = (1/9, 0, 0)", "equivalent_wavevectors": 4, "frequency_cm-1": 18, "speed_km_per_s": 2.7, "lifetime_ps": 18, "percent_of_heat": 1.6}], "heat_capacity_weighted_anharmonic_linewidth_percent_of_frequency": 4.9, "cubic_forces_at_classical_thermal_displacements_percent_of_harmonic": 24, "four_phonon_percent_of_heat_carrying_phonons_scattering": 17, "tunnelling_percent_of_conductivity": 17}, "structure": {"cell": {"a": 5.539, "c": 8.792}, "sites": [["Ba", "4d", 0, 0.5, 0.25], ["Cu", "2a", 0, 0, 0], ["W", "2b", 0, 0, 0.5], ["O", "4e", 0, 0, 0.2824], ["O", "8h", 0.2535, 0.2535, 0]], "relaxed_in": "r²SCAN", "starting_structure": "a measured one from the Crystallography Open Database"}, "ground_state": {"method": "r²SCAN", "program": "dft", "energy_above_hull_meV_per_atom": 12, "magnetic_order": "antiferromagnetic"}, "notes_on_the_results": {"notes": ["The forces are those of the antiferromagnetic state that was calculated, at 0 K. Its spins then have less symmetry than the crystal, so the fit averages the force constants over their domains, and misses the harmonic forces by 1.5%. Heat that the spins carry is left out, and so is their scattering of phonons. That scattering would lower the lattice's part, above all where the spins are disordered. In our test at 300 K, MnF₂, MnO and MnTe, and NiO and Fe₂O₃ with a U, came out at 0.7 to 1.4 times their measured conductivities, but Cr₂O₃ at 3.4 times.", "The conductivity would be 19% higher without four-phonon scattering, and 1% lower in the relaxation-time approximation.", "Our own correction for the longest sound waves, which phono3py's mesh samples poorly, gives 10% of the conductivity.", "Tunnelling isn't calculated again for the mean values without four-phonon scattering, with one isotope of each element and in grains, but is held at 0.44 W/(m K).", "By the fitted force constants, the lowest optical mode at Γ is 93 cm⁻¹, moving the atoms mostly perpendicular to c, with 100% of its kinetic energy on O (100% on O2); and the lowest mode of the waves that double the cell, at q = (1/2, 1/2, 0), is 66 cm⁻¹, with 76% of its kinetic energy on Ba and 23% on W.", "At 600 K its phonons are strongly damped. Heat then also shifts their frequencies, which is left out, and can change the value by a third or more.", "A separate calculation of its harmonic spectrum, by frozen waves, found no imaginary mode at its own wavevectors.", "The remaining notes are on the crystal's structure and ground state.", "The crystal's relaxation began in space group I4/m with 10 atoms in the primitive cell, and ended within 0.03 Å of the higher symmetry of space group I4/mmm.", "Without a U, the gap in r²SCAN of a compound with moments on an open d shell can be several times too narrow."]}, "run_times": {"this_property": ["Drawing of randomly displaced supercells: 1 s on 4 vCPUs (AMD EPYC).", "r²SCAN single point, 48 runs (spin-polarised): from 26 s (60 atoms, 2×2×2 k-mesh) to 2.0 min (100 atoms, 2×2×2 k-mesh) on 16 vCPUs (AMD EPYC), summing to 41 min.", "PBEsol+U single point, 4 runs (20 atoms, spin-polarised): from 18 s (24 k-points, light settings) to 50 s (32 k-points) on 4 vCPUs (AMD EPYC), summing to 1.9 min.", "PBEsol+U search for the lowest filling of the orbitals, 2 runs (20 atoms, 12 k-points, spin-polarised, light settings): 10 to 31 s each on 4 vCPUs (AMD EPYC).", "PBEsol+U relaxation, 2 runs (20 atoms, spin-polarised): 23 s (32 k-points, 7 steps) and 29 s (168 k-points, 2 steps) on 16 vCPUs (AMD EPYC).", "PBEsol+U single point with band energies, 3 runs (20 atoms, 168 k-points, spin-polarised): from 21 s (bands at 22 k-points) to 42 s (bands at 145 k-points) on 16 vCPUs (AMD EPYC), summing to 92 s.", "PBEsol+U DFPT permittivity and Born charges with their ground state (20 atoms, 75 k-points, 144-point k-mesh for the field's response in a reduced basis, spin-polarised): 5.0 min on 16 vCPUs (AMD EPYC).", "phono3py and FourPhonon, phonon Boltzmann transport with three-phonon scattering and randomly sampled four-phonon processes, after a fit of force constants to given forces (10 atoms, 810 three-phonon q-points): 2.8 min on 16 vCPUs (AMD EPYC).", "Together these used 14 vCPU-hours."]}}